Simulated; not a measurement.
{"formula": "Sr3Al3TaSi2O14", "space_group": "P321", "property": "vacancy", "of": {"defect": "Ta vacancy", "charge": 0}, "method": {"name": "r²SCAN supercell, relaxed in a fixed cell", "program": "dft", "known_error": "In 25 pure metals the vacancy's energy was 0.3 eV from the measured one on average and up to 1.1 eV off, and five vacancies other than O's in compounds with a gap were 0.2 to 1.1 eV too low; no alloy or metallic compound was checked, and of magnetic compounds only two oxides, whose O vacancies were 0.3 and 0.9 eV too high."}, "notes": ["It is in a supercell of 138 atoms that repeats every 10.0 Å.", "In the compound the chemical potential of Ta is at most its element's, and wherever it is lower, the vacancy costs less by as much.", "Only the neutral defect was calculated, though in a crystal with a gap a charged one may cost less.", "The values leave out spin–orbit coupling.", "The remaining notes are on the crystal's structure and ground state.", "In a wide-gap oxide of Ti, V, Nb, Ta, Mo or W, the gap in r²SCAN is typically 0 to 15% below the measured edge of absorption, by our tests."], "caution": "Some of these results are doubtful; see the notes after them.", "values": {"formation_energy_with_its_atom_put_in_its_element_eV": 17.0, "the_same_with_no_atom_moved_eV": 19.81, "element_as": "bcc Ta (space group Im-3m)", "change_of_net_moment_muB": 3.0}, "structure": {"cell": {"a": 8.234, "c": 5.006}, "sites": [["Sr", "3e", 0.4263, 0, 0], ["Al", "3f", 0.742, 0, 0.5], ["Ta", "1a", 0, 0, 0], ["Si", "2d", "1/3", "2/3", 0.4711], ["O", "2d", "1/3", "2/3", 0.79], ["O", "6g", 0.1032, 0.2231, 0.7638], ["O", "6g", 0.1651, 0.694, 0.3415]], "relaxed_in": "r²SCAN", "starting_structure": "a calculated one from the Materials Cloud three-dimensional crystals database, as copied in the data set Massive Atomic Diversity"}, "ground_state": {"method": "r²SCAN", "program": "dft", "energy_above_hull_meV_per_atom": 0, "magnetic_order": "none"}, "notes_on_the_results": {"notes": ["Those differ slightly, which adds to the error of any difference between the runs, and can by itself fail a check.", "Relaxing moves the nearest atoms: 6 O by between 0.03 Å inwards and 0.24 Å outwards. That counts only the distance from the site, and the whole move is up to 0.95 Å. The distances that shorten by 0.4 Å or more, to under 3.6 Å, are 1 O–O from 2.92 to 1.33 Å, 4 Al–O from 2.92 to 1.94 Å, 2 O–Sr from 3.68 to 2.95 Å, 2 O–Sr from 3.68 to 3.25 Å, 2 Al–Al from 3.68 to 3.25 Å, 2 O–Sr from 4.09 to 3.51 Å and 18 more, which may include new bonds.", "The crystal's gap in r²SCAN is 5.29 eV, and the vacancy leaves 1.0 electrons in it, about 0.3 eV above the valence band, and 3.0 empty states in it, about 1.4 eV above the valence band. Further filled levels lie up to about 0.1 eV above the valence band.", "Many real oxides, nitrides and halides trap a hole on one or two anions beside a cation's vacancy, and a functional without exact exchange tends to spread it. So such a vacancy's empty levels may lie much deeper in the gap, and nothing here shows that it is a shallow acceptor.", "A learned potential (PET-OMat) gave DFT its first guess. It also pushed the atoms around this vacancy to look for other minima, and the lowest that it reached in that way led DFT to the form that counts. Such a search can miss a still lower one. Seven further starting structures for DFT had a new bond or two between the vacancy's anions, or one anion moved into the empty site. Those gave no clearly lower form. Also relaxed: the same site from a starting structure with bonded anions, 0.13 eV higher (its largest move is O's 0.81 Å, its shortest new contact is O–O at 1.51 Å and its highest filled level lies about 0.6 eV above the valence band); the same site from a starting structure with bonded anions, 0.21 eV higher (its largest move is O's 0.97 Å, its shortest new contact is O–O at 1.43 Å and its highest filled level lies about 0.7 eV above the valence band); the same site from a starting structure with an anion in the empty site, 0.26 eV higher (its largest move is O's 1.33 Å, its shortest new contact is O–O at 1.46 Å and its highest filled level lies about 0.6 eV above the valence band); the same site from a starting structure with bonded anions, 0.32 eV higher; the same site from a starting structure with bonded anions, 0.53 eV higher; the same site from its first guess, 1.01 eV higher; the same site from a starting structure with bonded anions, 1.35 eV higher."]}, "run_times": {"this_property": ["The learned potential PET-OMat, relaxations of a supercell with a vacancy (137 atoms, 1 defect position): 3.3 min on 16 vCPUs (AMD EPYC).", "r²SCAN relaxation in a fixed cell, 21 runs (2×2×2 k-mesh): from 51 s (137 atoms, 5 steps) to 4.8 min (137 atoms, spin-polarised, 14 steps) on 16 vCPUs (AMD EPYC), summing to 45 min.", "r²SCAN single point, 29 runs (137 atoms, spin-polarised): from 43 s to 2.3 min (both of those: 2×2×2 k-mesh) on 16 vCPUs (AMD EPYC), summing to 42 min.", "r²SCAN single point, 2 runs (23 atoms): 13 s (48 k-points) and 18 s (72 k-points) on 4 vCPUs (AMD EPYC).", "r²SCAN single point (137 atoms, 2×2×2 k-mesh, spin-polarised): 7.4 min on 16 vCPUs (AMD EPYC).", "Together these used 26 vCPU-hours.", "Its runs, timed or not, include those on the perfect crystal, but not any shared ones behind its element's energy."]}}